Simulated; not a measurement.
{"formula": "Tl2AgScCl6", "space_group": "I4/m", "property": "band gap", "method": {"name": "HSE06, without phonons or spin–orbit coupling, but for the values that name the coupling", "program": "dft", "known_error": "In our tests on ten halides of Tl or Pb, HSE06 without spin–orbit coupling missed the measured gap by 0.3 eV on average, either way."}, "notes": ["The change that spin–orbit coupling makes to the gap is from HSE06 made self-consistent with it.", "In our tests on five halides of Tl or Pb, HSE06's gap with the coupling was 0.4 to 1.0 eV narrower than the measured one.", "Coordinates of k are in the reciprocal axes of the conventional cell."], "values": {"band_gap_eV": 4.49, "gap_type": "indirect", "valence_top_at": "zone-boundary point k = (0.5, 0, 0.5)", "conduction_bottom_at": "zone-boundary point k = (0.5, 0.5, 0)", "least_direct_gap_eV": 4.55, "least_direct_gap_at": "zone-boundary point k = (0.5, 0, 0.5)", "band_gap_with_spin_orbit_eV": 4.31, "least_direct_gap_with_spin_orbit_eV": 4.44}, "structure": {"cell": {"a": 7.045, "c": 10.518}, "sites": [["Tl", "4d", 0, 0.5, 0.25], ["Ag", "2a", 0, 0, 0], ["Sc", "2b", 0, 0, 0.5], ["Cl", "4e", 0, 0, 0.263], ["Cl", "8h", 0.1987, 0.3196, 0]], "relaxed_in": "r²SCAN+rVV10", "starting_structure": "a calculated one from the Open Quantum Materials Database"}, "ground_state": {"method": "r²SCAN+rVV10", "program": "dft", "energy_above_hull_meV_per_atom": 1, "band_gap_eV": 3.3, "band_gap_with_spin_orbit_eV": 3.24, "magnetic_order": "none"}, "run_times": {"this_property": ["HSE06 single point with band energies, 2 runs (10 atoms): 12 s (16 k-points, bands at 1 k-point) and 18 s (3×3×3 k-mesh, bands at 7 k-points) on 16 vCPUs (Intel Xeon).", "HSE06+SOC single point with band energies (10 atoms, 16 k-points, bands at 1 k-point): 67 s on 16 vCPUs (Intel Xeon).", "Together these used 26 vCPU-minutes."]}}